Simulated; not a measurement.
{"formula": "BaLa4Mg5", "space_group": "P4/mmm", "property": "orbital make-up of the electronic states", "method": {"name": "r²SCAN, with Löwdin's projections of the states", "program": "our DFT code", "known_error": "In our tests on 61 crystals, our DFT code and VASP agreed within 0.05 eV on a centre and 1 point on a share nine times in ten, but another choice of orbitals often changes a share by 10 to 60% of itself, and typically moves a centre by 0.1 eV, or by 0.3 for an early metal's d and 0.7 for a metal's p."}, "notes": ["Our DFT code projects the states on free atoms' orbitals, made orthogonal by Löwdin's method, and our own script averages over energy, so counts and shares are approximate.", "A shell's centre is the mean energy of the middle 80% of its filled states, over all its element's atoms, and its marks are the means around their 10% and 90% points. Its count includes its share of the bonds, so a formally empty shell has one too.", "Energies are from the Fermi level, and states are counted down to −12 eV, or −17 for Ba 5p and La 5d. A shell may have gaps between its marks, so its centre is a mean and needn't be a level. Weight in a distant band can pull a mark far out, and the centre too.", "Densities of states are of both spins, and are converged to about 5%, except beside narrow peaks and in dips. Those at the Fermi level are averaged over about 0.1 eV, so beside a steep edge they take in its tail.", "The rest of the states lies in shells that aren't named, such as most elements' outer s, or in no orbital, as between the atoms. Most metals' empty p shells aren't projected on, so their neighbours' counts and shares take in part of that weight.", "The empty d shell of Ba is projected on for the shares, and not for the counts.", "The d shells of Ba and La are wide enough to take in part of the neighbours' states, so their weight in the filled states and at the Fermi level can be too high.", "The f shell of La is empty in the free atom, so its count is mixed in from other states, and its weight in the filled states and at the Fermi level depends much on the projection.", "These states are calculated without spin–orbit coupling, which would split Ba 5p."], "caution": "The crystal's structure or ground state is in some doubt; see the notes after the results.", "structure": {"cell": {"a": 4.031, "c": 20.526}, "sites": [["Ba", "1a", 0, 0, 0], ["La", "2g", 0, 0, 0.215], ["La", "2g", 0, 0, 0.4043], ["Mg", "1d", 0.5, 0.5, 0.5], ["Mg", "2h", 0.5, 0.5, 0.1204], ["Mg", "2h", 0.5, 0.5, 0.309]], "relaxed_in": "r²SCAN", "starting_structure": "a calculated one from the Alexandria database"}, "values": {"filled_shells": {"Ba 5p": {"electrons_per_atom": 6.0, "centre_eV": -14.19, "lower_mark_eV": -14.5, "upper_mark_eV": -14.0}, "La 5d": {"electrons_per_atom": 2.8, "centre_eV": -1.07, "lower_mark_eV": -2.7, "upper_mark_eV": -0.2}, "La 4f": {"electrons_per_atom": 0.1, "centre_eV": -0.58, "lower_mark_eV": -1.7, "upper_mark_eV": -0.1}}, "states_at_the_fermi_level_per_eV_per_atom": 0.93, "mean_states_per_eV_per_atom_in_ranges_from_the_fermi_level": {"−1.5 to 0 eV": 0.89, "−0.3 to 0 eV": 0.94, "0 to 0.3 eV": 0.93, "0 to 1.5 eV": 1.07}, "shares_at_the_fermi_level_percent": {"La 5d": 62, "Ba 5d": 14, "La 4f": 5, "the rest": 20}, "states_at_the_fermi_level_per_eV_per_atom_of_its_element": {"Ba 5d": 1.26, "La 5d": 1.44, "La 4f": 0.12}}, "ground_state": {"method": "r²SCAN", "program": "our DFT code", "energy_above_hull_meV_per_atom": 16, "magnetic_order": "ferrimagnetic", "kind_of_order_is_decided_in_this_method": false}, "notes_on_the_results": {"notes": ["Within 1.5 eV of the Fermi level the density of states, per eV and atom and averaged over about 0.1 eV, is highest (2.02) at the upper end of that range. Within 1.5 eV of the Fermi level it is lowest (0.24) at the lower end of that range.", "The remaining notes are on the crystal's structure and ground state.", "The magnetic order is undecided, since the lowest states are too close to rank with confidence. DFT often gives a metal weak moments that the real one lacks, so this one's may not be real."]}, "run_times": {"this_property": ["Our DFT code, r²SCAN single point with density of states, 2 runs (10 atoms, 243 k-points, 1,024-point k-mesh for the density of states, spin-polarised): 57 to 70 s each on 16 vCPUs (AMD EPYC).", "Of these, the runs added for the analysis of the shells (methods run: r²SCAN) used 15 vCPU-minutes.", "Of these, the runs added for the analysis of the Fermi level (methods run: r²SCAN) used 19 vCPU-minutes.", "A calculation may also rest on runs that weren't added for it."]}}